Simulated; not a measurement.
{"formula": "La2Co5Zn5", "space_group": "Pmmm", "property": "magnetic ground state among collinear orders", "method": {"name": "r²SCAN", "program": "dft", "known_error": "On metals of V to Ni other than oxides and halides in our tests, it told rightly whether a magnet has a net moment or is an antiferromagnet in 82 of 96, made strong magnets' net moments 14% too large on average, and gave moments to 13 of 22 that have no magnetic order. Its competing phases and elements may have used any of our builds. Put on one zero, their energies agreed within 0.13 meV per atom in nine of ten, but about one magnetic run in fifty ended in another state."}, "notes": ["The moments are spins alone, and a site's is that within a sphere whose radius is about 0.4 of its atom's shortest bond.", "A label such as Co1 counts that element's sites, in the structure's order.", "r²SCAN puts the magnetic metals Cr, Fe and Co too low in energy beside many of their compounds, so one that has been made can seem unstable, most of all where that element is among its competing phases.", "Plain r²SCAN's moments in the antiferromagnetic metals that we tested were about right where the measured ones are large, but 1 to 2 μB too high where those are about 2 μB or less. Plain r²SCAN also gives moments, small or large, to many metals that have no magnetic order."], "caution": "Some of these results are doubtful; see the notes after them.", "structure": {"cell": {"a": 4.17, "b": 5.072, "c": 9.136}, "sites": [["La", "1a", 0, 0, 0], ["La", "1g", 0, 0.5, 0.5], ["Co", "1d", 0.5, 0, 0.5], ["Co", "4v", 0.5, 0.2488, 0.2585], ["Zn", "1f", 0.5, 0.5, 0], ["Zn", "2q", 0, 0, 0.3285], ["Zn", "2r", 0, 0.5, 0.1775]], "relaxed_in": "r²SCAN", "starting_structure": "a guess, made by putting other elements into a known structure and scaling its cell"}, "values": {"magnetic_order": "antiferromagnetic", "kind_of_order_is_decided_in_this_method": true, "net_moment_μB_per_formula_unit": 0.0, "site_moments_μB": {"Co1": [1.9, -1.9], "Co2": [1.76, -1.76], "Zn1": [0.03, -0.03]}, "list_of_orders": [{"order": "the ground state's order (spins opposed in none of the Co2–Co2 pairs at 2.52 Å, none of the Co1–Co2 pairs at 2.55 Å, all of the Co1–Co1 pairs at 4.18 Å and none of the Co2–Co2 pairs at 4.73 Å)", "energy_meV_per_magnetic_atom": -10.8}, {"order": "spins opposed in none of the Co2–Co2 pairs at 2.52 Å, none of the Co1–Co2 pairs at 2.55 Å, none of the Co1–Co1 pairs at 4.18 Å and all of the Co2–Co2 pairs at 4.73 Å", "energy_meV_per_magnetic_atom": -3.3}, {"order": "parallel spins", "energy_meV_per_magnetic_atom": 0}, {"order": "spins opposed in all of the Co2–Co2 pairs at 2.52 Å, half of the Co1–Co2 pairs at 2.55 Å, none of the Co1–Co1 pairs at 4.18 Å and none of the Co2–Co2 pairs at 4.73 Å", "energy_meV_per_magnetic_atom": 186}]}, "ground_state": {"method": "r²SCAN", "program": "dft", "energy_above_hull_meV_per_atom": 107}, "notes_on_the_results": {"notes": ["By their coarse meshes of k-points, the list's energies can be several meV off.", "Spins are parallel out to 2.55 Å, and opposed in all of the Co1–Co1 pairs at 4.17 Å and in all of the Co2–Co2 pairs at 4.17 Å. The spins form alternating (100) layers, 4.2 Å apart.", "This is the lowest state found from 29 collinear starts. The list's distances and energies, per Co, are from rougher runs with fewer k-points, on the structure relaxed from parallel spins. With the two compared states relaxed and with the full k-points, this state lies 12.4 meV per Co below parallel spins. The list leaves out further states, from +3.3 up."]}}